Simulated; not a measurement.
{"formula": "Ti", "space_group": "P6_3/mmc", "property": "dilute substitutional solute", "of": {"solute": "Al"}, "method": {"name": "r²SCAN supercell, relaxed in a fixed cell and corrected for its strain", "program": "dft", "known_error": "In pure non-magnetic metals, plain r²SCAN missed 22 measured heats of solution by 0.13 eV on average and up to 0.5, 32 changes of volume by 0.6 Å³ and up to 3.8, with transition metals' the worst, and 18 bindings with a vacancy by 0.07 eV and up to 0.2, and all three heats at saturation were 0.3 to 0.7 eV too high."}, "notes": ["Those differ slightly, which adds to the error of any difference between the runs, and can by itself fail a check.", "One atom of Al took the place of one of Ti in a supercell of 48 atoms that repeats every 9.3 Å, and the atoms were relaxed in the fixed cell.", "No site between the atoms was calculated. Each relaxation kept its starting symmetry, so a lower form with less would have been missed. Zero-point motion and the entropy of vibrations are left out.", "The remaining notes are on the crystal's structure and ground state.", "A real form can lie above another if it is made at high pressure or temperature. DFT can also misrank two forms, as r²SCAN puts rutile above anatase, and hcp Co above bcc."], "caution": "Some of these results are doubtful; see the notes after them.", "values": {"replaces": "Ti", "heat_of_solution_from_its_element_eV": -1.0, "heat_of_solution_at_saturation_eV": 0.18, "change_of_volume_Å3_per_solute_atom": -2.5, "strongest_binding_with_a_neighbouring_vacancy_eV": 0.01}, "structure": {"cell": {"a": 2.936, "c": 4.638}, "sites": [["Ti", "2c", "1/3", "2/3", 0.25]], "relaxed_in": "r²SCAN", "starting_structure": "a measured one from the Crystallography Open Database"}, "ground_state": {"method": "r²SCAN", "program": "dft", "energy_above_hull_meV_per_atom": 22, "magnetic_order": "none"}, "notes_on_the_results": {"notes": ["Its heat of solution is −1.00 eV, counted from fcc Al (space group Fm-3m), so dissolving it gives off heat. At saturation the heat is 0.18 eV, with a chemical potential, counted from the element at 0 K, of −1.18 eV for Al, in equilibrium with solid Ti₃Al from the Materials Project. The higher that is, the less dissolves.", "Relaxing moves the nearest atoms: 12 Ti by 0.03 Å inwards on average. By the cell's stress and the host's bulk modulus, each atom of Al would shrink the crystal by 2.5 Å³, or 14% of a mean atom's volume. No moment was put on the solute.", "Its binding energy with a vacancy of Ti at 2.87 Å is 0.01 eV, which is too little to tell from none. There the Al moves 0.02 Å away from the empty site. With other neighbours it is −0.04 eV for Ti at 2.94 Å. Each is counted from the solute and the vacancy in cells of their own, with every cell corrected for its strain.", "With the vacancy, the cell has a net moment of 1.2 μB, which the real crystal may lack, and the binding energy is that of this magnetic state.", "The remaining notes are on the crystal's structure and ground state.", "The crystal lies 22 meV per atom above another structure of this formula, one from the Materials Project in space group P6/mmm."]}, "run_times": {"this_property": ["Choice of a supercell: 3 s on 16 vCPUs (AMD EPYC).", "r²SCAN single point, 3 runs (2 atoms, 6,048 k-points): 6 to 9 s each on 4 vCPUs (AMD EPYC), summing to 24 s.", "r²SCAN single point, 5 runs: from 57 s (48 atoms, 3×3×3 k-mesh, spin-polarised) to 7.5 min (47 atoms, 252 k-points, spin-polarised) on 16 vCPUs, summing to 18 min.", "r²SCAN single point (47 atoms, 252 k-points, spin-polarised): 9.1 min on 32 vCPUs (AMD EPYC).", "r²SCAN relaxation in a fixed cell, 11 runs (3×3×3 k-mesh): from 47 s (48 atoms, 4 steps) to 4.2 min (47 atoms, spin-polarised, 5 steps) on 16 vCPUs (AMD EPYC), summing to 17 min.", "r²SCAN single point, 2 runs (47 atoms, spin-polarised): 9.0 min (3×3×3 k-mesh) and 4.2 h (252 k-points) on 16 vCPUs (AMD EPYC).", "Together these used 84 vCPU-hours.", "Its runs, timed or not, include those on the perfect crystal, but not any shared ones behind its elements' energies and its competing phases."]}}